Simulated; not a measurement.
{"formula": "ZnO", "space_group": "Pbca", "property": "electric field gradients and quadrupole couplings", "method": {"name": "r²SCAN", "program": "dft", "known_error": "In our tests on 74 crystals, 83 quadrupole couplings of various elements lay typically 10% from the measured ones, and within 25% four times in five, though small ones can be far off."}, "notes": ["The gradients are for atoms at rest. Vzz is the tensor's principal value of largest size. A coupling is the size of eQVzz/h, for the isotope's tabulated quadrupole moment Q (Stone, IAEA, INDC(NDS)-0833, 2021).", "The remaining notes are on the crystal's structure and ground state.", "The gap of an oxide of Zn, Cd, In or tetravalent Sn in r²SCAN is often half the real one."], "caution": "The crystal's structure or ground state is in some doubt; see the notes after the results.", "structure": {"cell": {"a": 5.454, "b": 6.428, "c": 5.64}, "sites": [["Zn", "8c", 0.1834, 0.1341, 0.0898], ["O", "8c", 0.1868, 0.6322, 0.4096]], "relaxed_in": "r²SCAN", "starting_structure": "a calculated one from the Alexandria database"}, "values": {"sites": {"Zn": {"Vzz_1e21_V_per_m2": 4.67, "asymmetry": 0.17, "Vzz_axis": "at 86° to its shortest bond (to O)", "isotope": "67Zn", "quadrupole_coupling_size_MHz": 13.8, "highest_NQR_line_MHz": 4.11}, "O": {"Vzz_1e21_V_per_m2": -1.5, "asymmetry": 0.25, "isotope": "17O", "quadrupole_coupling_size_MHz": 0.931, "highest_NQR_line_MHz": 0.276}}}, "measured": ["Measured on ZnO (P63mc): quadrupole coupling 2.406 MHz (for Zn, for ⁶⁷Zn, at 296 K, by nuclear magnetic resonance, on a single crystal)."], "ground_state": {"method": "r²SCAN", "program": "dft", "energy_above_hull_meV_per_atom": 37, "magnetic_order": "none"}, "notes_on_the_results": {"notes": ["The remaining notes are on the crystal's structure and ground state.", "The crystal lies 37 meV per atom above another structure of this formula, a measured one (COD 2300450) in space group P6_3mc."]}, "run_times": {"this_property": ["r²SCAN single point with electric field gradients (16 atoms, 200 k-points): 14 s on 4 vCPUs (AMD EPYC)."]}}